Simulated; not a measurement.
{"formula": "Cd2Si2AsP3", "space_group": "C2", "property": "a calculation that gave no result", "of": {"calculation": "a switching path"}, "method": {"name": "a switching path, for the crystal as relaxed in r²SCAN", "program": "The DFT code for the ground state"}, "notes": ["The remaining notes are on the crystal's structure and ground state.", "The gap in r²SCAN is typically 20 to 30% too narrow, by our tests."], "structure": {"cell": {"a": 12.007, "b": 5.73, "c": 5.77, "beta": 118.15}, "sites": [["Cd", "4c", 0.1289, 0, 0.8713], ["Si", "4c", 0.1271, 0.4871, 0.3822], ["As", "2a", 0, 0.7016, 0], ["P", "2b", 0, 0.2861, 0.5], ["P", "4c", 0.2497, 0.2394, 0.2969]], "relaxed_in": "r²SCAN", "starting_structure": "a calculated one from the Open Quantum Materials Database"}, "ground_state": {"method": "r²SCAN", "program": "dft", "energy_above_hull_meV_per_atom": 3, "magnetic_order": "none"}, "notes_on_the_results": {"notes": ["The polarisation would be the change from a reference, a non-polar structure halfway to the reversed crystal, and each one that DFT was given couldn't be relaxed, or changed too far as it relaxed. The search found only far references, which take a large shear, or a shift of over 1.2 Å for some atom or 0.56 Å as a root mean square. A real crystal may well not switch by so long a route. Of six far references that were found, DFT was given only the one that a learned potential, PET-OMat, chose after relaxing each itself. No value here is the potential's."]}, "run_times": {"this_calculation": ["The learned potential PET-OMat, screening of polarisation-switching paths (8 atoms, 6 paths): 21 s on 4 vCPUs (Intel Xeon).", "r²SCAN relaxation (8 atoms, 64 k-points, 30 steps): 61 s on 4 vCPUs (AMD EPYC).", "r²SCAN relaxation, 2 runs (8 atoms): 12 s (240 k-points, 7 steps) and 17 s (560 k-points, 5 steps) on 16 vCPUs (AMD EPYC).", "r²SCAN single point (8 atoms, 560 k-points): 19 s on 4 vCPUs (AMD EPYC).", "Together these used 14 vCPU-minutes."]}}